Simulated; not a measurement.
{"formula": "C5H3BrO2", "space_group": "P2_1/c", "property": "relaxed structure and formation energy", "method": {"name": "r²SCAN+rVV10", "program": "dft", "known_error": "On molecular and organic crystals with hydrogen in our tests, none with a Hubbard U, it put 14 formation energies 0.1 eV per atom below their measured enthalpies, and made volumes 5% too small, on average. Its competing phases and elements may have used any of our builds. Put on one zero, their energies agreed within 0.13 meV per atom in nine of ten, but about one magnetic run in fifty ended in another state."}, "notes": ["The hull is built from a list of measured and predicted phases of these elements, in the same method. Most of those were relaxed by a learned potential and then loosely by DFT, which in a few left the potential's cell as it was.", "The formation energy leaves out zero-point energy, which matters with so much hydrogen.", "The cohesive energy is relative to free atoms, and not to free molecules.", "An organic compound can lie far above the hull and still keep, since its bonds change only over high barriers.", "The groups are judged by their atoms' distances, and leave out bonds to metals.", "A label such as C1 counts that element's sites, in the structure's order.", "The formation energy is relative to graphite, H₂ molecules, O₂ molecules and solid Br₂.", "In a crystal of molecules, the gap in r²SCAN+rVV10 was typically 35 to 45% narrower than by G₀W₀ in our tests."], "structure": {"cell": {"a": 7.93, "b": 5.863, "c": 13.121, "beta": 121.91}, "sites": [["C", "4e", 0.1361, 0.2416, 0.4821], ["C", "4e", 0.1666, 0.0954, 0.4131], ["C", "4e", 0.2155, 0.1959, 0.6065], ["C", "4e", 0.2746, 0.6088, 0.9639], ["C", "4e", 0.3505, 0.6533, 0.0813], ["H", "4e", 0.0521, 0.1024, 0.9448], ["H", "4e", 0.1108, 0.1333, 0.3197], ["H", "4e", 0.4369, 0.6988, 0.6304], ["O", "4e", 0.2014, 0.1886, 0.1785], ["O", "4e", 0.324, -0.007, 0.6506], ["Br", "4e", 0.3087, 0.6885, 0.3648]], "relaxed_in": "r²SCAN+rVV10", "before_relaxation": {"source": "a measured one from the Crystallography Open Database", "space_group": "P2_1/c", "cell": {"a": 8.028, "b": 6.157, "c": 12.923, "beta": 120.31}, "sites": [["C", "4e", 0.1294, 0.2311, 0.4765], ["C", "4e", 0.1592, 0.0842, 0.4109], ["C", "4e", 0.2142, 0.2042, 0.6043], ["C", "4e", 0.2735, 0.6033, 0.9668], ["C", "4e", 0.3521, 0.631, 0.0849], ["H", "4e", 0.0515, 0.1453, 0.9383], ["H", "4e", 0.1038, 0.1053, 0.327], ["H", "4e", 0.4283, 0.7438, 0.622], ["O", "4e", 0.2005, 0.1753, 0.1732], ["O", "4e", 0.3244, 0.0181, 0.6532], ["Br", "4e", 0.312, 0.6914, 0.3727]]}}, "values": {"formation_energy_eV_per_atom": -0.239, "energy_above_hull_meV_per_atom": 326, "cohesive_energy_eV_per_atom": 5.03, "band_gap_eV": 2.6, "gap_is_direct": false, "least_direct_gap_eV": 2.77, "density_g_per_cm3": 2.24, "volume_Å3_per_atom": 11.77, "magnetic_order": "none", "covalent_groups_of_non_metals_per_formula_unit": {"C5H3BrO2": 1}, "dimensions_of_bonding": 0, "is_polar": false, "nearest_neighbours_Å": {"C–H": 1.08, "C–O": 1.22, "C–C": 1.35, "C–Br": 1.88}, "neighbours": {"C1 and C2": "1 H at 1.08 Å and 2 C at 1.36 to 1.43 Å (C–C–C 120 to 121°)", "C3": "2 O at 1.22 and 1.40 Å and 1 C at 1.43 Å", "C4": "2 C at 1.35 and 1.42 Å (120° apart) and 1 Br at 1.88 Å", "C5": "1 H at 1.08 Å, 1 O at 1.34 Å and 1 C at 1.35 Å (O–C–C 121°)", "H1, H2 and H3": "1 C at 1.08 Å", "O1": "1 C at 1.22 Å", "O2": "2 C at 1.34 and 1.40 Å (123° apart)", "Br": "1 C at 1.88 Å"}, "lowest_mixture_of_other_formulas": [{"formula": "(H3O)Br", "space_group": "R3m", "share_of_atoms": 0.455, "formation_energy_eV_per_atom": -0.827, "structure_is_from": "the Materials Project"}, {"formula": "C", "share_of_atoms": 0.409}, {"formula": "CO2", "space_group": "Pa-3", "share_of_atoms": 0.136, "formation_energy_eV_per_atom": -1.384, "structure_is_from": "the Materials Project"}], "energy_above_that_mixture_meV_per_atom": 326}, "measured": ["Measured at 173 K: a = 8.028 Å, b = 6.157 Å, c = 12.923 Å and β = 120.31° (Reus et al., The Journal of Organic Chemistry, 2012; COD 4027135). The relaxed volume is 6.1% smaller. In the measured cell, the relaxed fractional coordinates put every atom but H within 0.16 Å of its measured place, and every H within 0.30 Å. A measured place of H is often rough, above all where it was found with X-rays, which hardly see H and put it too near the atom that it is bonded to.", "Measured: volume 12.53 Å³/atom (173 K, diffraction)."], "notes_on_the_results": {"notes": ["DFT reaches this structure both by itself and after a learned potential has taken the relaxation's first steps. No distortion of lower symmetry was looked for, except any that an order of spins or orbitals brings, so the crystal may be unstable against one.", "Its volume ends 6% smaller than in the measured structure from which it began. The calculation leaves out thermal and zero-point expansion.", "The strongest bonds, judged by their lengths, form separate C₅H₃O₂Br groups, and the shortest contact between those is H–O at 2.34 Å. Between atoms other than H it is O–Br at 3.07 Å.", "Another structure of this formula, a measured one (COD 4027137) in space group Pna2_1, made of separate C₅H₃O₂Br molecules whose atoms are bonded differently, lies 10 meV per atom below the crystal. That structure has a formation energy of −0.248 eV per atom and 11.9 Å³ per atom, and is listed with 44 atoms in its primitive cell. On its own mesh of k-points, that structure's gap is 2.8 eV in r²SCAN+rVV10.", "The relaxed crystal is itself among the listed phases, and the Materials Project or the COD lists a sample in its space group.", "No moments survive from a start with parallel spins.", "The band gap is indirect, from Γ to the zone-boundary point k = (0.5, 0.5, −0.5). The least direct gap lies at the zone-boundary point k = (0.5, 0.5, −0.5). Here k is in the reciprocal axes of the conventional cell."]}, "run_times": {"relaxation_and_ground_state": ["The learned potential PET-MAD, first guess at the structure, which DFT may not use (44 atoms): 26 s on 4 vCPUs (AMD EPYC).", "r²SCAN+rVV10 single point, 2 runs (44 atoms, 18 k-points, spin-polarised): 6 s each on 16 vCPUs (AMD EPYC).", "r²SCAN+rVV10 relaxation, 2 runs (44 atoms): 10 s (80 k-points, 2 steps) and 21 s (18 k-points, 12 steps) on 16 vCPUs (AMD EPYC).", "r²SCAN+rVV10 relaxation (44 atoms, 12 k-points, 11 steps): 6 s on one H100 GPU.", "r²SCAN+rVV10 relaxation (44 atoms, 18 k-points, 6 steps): 51 s on 4 vCPUs (Intel Xeon).", "r²SCAN+rVV10 single point with band energies, 2 runs (44 atoms, 18 k-points): 3 s (bands at 31 k-points) and 3 s (bands at 58 k-points) on one H100 GPU.", "Together these used 17 vCPU-minutes and 12 s of an H100."]}}